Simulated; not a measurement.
{"formula": "La8P4Se3", "space_group": "C2/m", "property": "Bader charges", "method": {"name": "r²SCAN+rVV10, with Bader's analysis of the density", "program": "our DFT code", "known_error": "In our tests on over 100 crystals, our DFT code's and VASP's mean charges of an element differed by 0.01 e in the median, and by about 0.3 e at most, in perchlorates, where our DFT code's match a calculation with all the electrons."}, "notes": ["Sites are numbered by element in the order of the structure's list, and are given only where an element's atoms differ by 0.05 e or more.", "A Bader charge is not an oxidation state: in a salt it's usually smaller, and in an alloy it also counts how the atoms share the space.", "Our own script averages the atoms' charges, and gives any maximum of the density on a bond between two like atoms of a non-metal or metalloid to those atoms.", "Electrons between the atoms, as in an electride, count as an atom's unless the density has a maximum there."], "structure": {"cell": {"a": 12.054, "b": 12.087, "c": 8.519, "beta": 134.79}, "sites": [["La", "4g", 0, 0.2445, 0], ["La", "4h", 0, 0.2445, 0.5], ["La", "4i", 0.2375, 0, 0.486], ["La", "4i", 0.2429, 0, 0.9909], ["P", "2a", 0, 0, 0], ["P", "2c", 0, 0, 0.5], ["P", "4e", 0.25, 0.25, 0], ["Se", "2d", 0, 0.5, 0.5], ["Se", "4f", 0.25, 0.25, 0.5]], "relaxed_in": "r²SCAN+rVV10", "starting_structure": "a calculated one from the Alexandria database"}, "values": {"mean_charges_e": {"La": 1.51, "P": -1.85, "Se": -1.47}, "charges_of_unlike_sites_e": {"La1": 1.47, "La2": 1.64, "La3": 1.41, "La4": 1.51, "P1": -1.81, "P2": -1.88, "P3": -1.85}, "mean_basin_volumes_Å3": {"La": 25.7, "P": 32.9, "Se": 32.8}, "electrons_outside_the_atoms_per_formula_unit": 0.26}, "ground_state": {"method": "r²SCAN+rVV10", "program": "our DFT code", "energy_above_hull_meV_per_atom": 45, "magnetic_order": "none"}, "notes_on_the_results": {"notes": ["The density has maxima away from the nuclei, whose 0.26 electrons per formula unit belong to no atom."]}, "run_times": {"this_property": ["Our DFT code, r²SCAN+rVV10 single point with Bader charges (15 atoms, 192 k-points): 37 s on 16 vCPUs (AMD EPYC)."]}}